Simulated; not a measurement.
{"formula": "CaLaCuIn", "space_group": "F-43m", "property": "relaxed structure and formation energy", "method": {"name": "r²SCAN", "program": "dft", "known_error": "On alloys and other crystals with few anions or none in our tests, it missed measured formation enthalpies by 0.05 eV per atom and volumes by 1.5% on average. Its competing phases and elements may have used any of our builds. Put on one zero, their energies agreed within 0.13 meV per atom in nine of ten, but about one magnetic run in fifty ended in another state."}, "notes": ["A learned potential took the relaxation's first steps, and DFT finished it. No distortion of lower symmetry was looked for, except any that an order of spins or orbitals brings, so the crystal may be unstable against one.", "The hull is built from a list of measured and predicted phases of these elements, in the same method. Most of those were relaxed by a learned potential and then loosely by DFT, which in a few left the potential's cell as it was.", "In our tests the cohesive energies of 22 transition metals missed by 0.4 eV per atom on average, and a compound carries its elements' errors in proportion.", "The states at the Fermi level are averaged over about 0.1 eV.", "Our list of phases has no other structure of this formula, so none was compared."], "structure": {"cell": {"a": 7.552}, "sites": [["Ca", "4a", 0, 0, 0], ["La", "4b", 0.5, 0.5, 0.5], ["Cu", "4c", 0.25, 0.25, 0.25], ["In", "4d", 0.75, 0.75, 0.75]], "relaxed_in": "r²SCAN", "before_relaxation": {"source": "a calculated one from the Alexandria database", "space_group": "F-43m", "cell": {"a": 7.575}, "sites": [["Ca", "4a", 0, 0, 0], ["La", "4b", 0.5, 0.5, 0.5], ["Cu", "4c", 0.25, 0.25, 0.25], ["In", "4d", 0.75, 0.75, 0.75]]}}, "values": {"formation_energy_eV_per_atom": -0.328, "energy_above_hull_meV_per_atom": 113, "cohesive_energy_eV_per_atom": 3.41, "band_gap_eV": 0.0, "states_at_fermi_level_per_eV_per_atom": 0.72, "unenhanced_sommerfeld_coefficient_mJ_per_K2_per_mol_of_atoms": 1.7, "density_g_per_cm3": 5.51, "volume_Å3_per_atom": 26.92, "magnetic_order": "none", "dimensions_of_bonding": 3, "is_polar": false, "nearest_neighbours_Å": {"Ca–In": 3.27, "La–Cu": 3.27}, "neighbours": {"Ca": "4 In at 3.27 Å, 4 Cu at 3.27 Å and 6 La at 3.78 Å", "La": "4 Cu at 3.27 Å, 4 In at 3.27 Å and 6 Ca at 3.78 Å", "Cu": "4 La at 3.27 Å and 4 Ca at 3.27 Å", "In": "4 Ca at 3.27 Å and 4 La at 3.27 Å"}, "shortest_distances_of_other_pairs_Å": {"Cu–In": 3.78}, "lowest_mixture_of_other_formulas": [{"formula": "CaLaIn", "space_group": "P6_3/mmc", "share_of_atoms": 0.6, "formation_energy_eV_per_atom": -0.569, "structure_is_from": "OQMD"}, {"formula": "CaLaCu10", "space_group": "Pmmm", "share_of_atoms": 0.3, "formation_energy_eV_per_atom": -0.128, "structure_is_from": "Alexandria"}, {"formula": "CaLaIn2", "space_group": "Fm-3m", "share_of_atoms": 0.1, "formation_energy_eV_per_atom": -0.616, "structure_is_by_analogy": true}], "energy_above_that_mixture_meV_per_atom": 113}, "notes_on_the_results": {"notes": ["The formation energy is relative to fcc Ca, double hcp La, fcc Cu and tetragonal In.", "No lower state came from starting with parallel or opposed spins."]}, "run_times": {"relaxation_and_ground_state": ["The learned potential PET-MAD, first guess at the structure, which DFT may not use (4 atoms): 11 s on 4 vCPUs (AMD EPYC).", "r²SCAN single point, 9 runs: from 5 s (4 atoms, 7×7×7 k-mesh, light settings) to 35 s (8 atoms, 256 k-points, spin-polarised, light settings) on 4 vCPUs (Intel Xeon), summing to 2.1 min.", "r²SCAN relaxation, 2 runs (4 atoms): 12 s (7×7×7 k-mesh, 4 steps) and 23 s (2,000 k-points, 3 steps) on 4 vCPUs (Intel Xeon).", "r²SCAN single point with band energies (4 atoms, 432 k-points, bands at 72 k-points): 14 s on 4 vCPUs (Intel Xeon).", "Together these used 12 vCPU-minutes."]}}